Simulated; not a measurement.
{"formula": "La10Bi8O27", "space_group": "P1", "property": "refractive index and optical absorption", "method": {"name": "r²SCAN by independent particles, moved to HSE06's gap, without excitons, local fields, phonons or spin–orbit coupling", "program": "dft", "known_error": "In our tests on 54 crystals with direct gaps over 1.2 eV, it missed the refractive index measured below the gap by 3% on average, while Abbe numbers were about a quarter too high, and absorption near the edge was often only half the measured."}, "notes": ["If p, d or f levels of Bi form a band edge, spin–orbit coupling mixes them, which can brighten a weak or forbidden transition, though not one that parity forbids, and can shrink the spread between polarisations. r²SCAN misplaces the f levels of La, so the transitions from or to them are unreliable.", "The onsets share the error of HSE06's gap. In our tests on 150 semiconductors to which it gave 1 to 4 eV, HSE06 missed the measured gap by 0.3 eV on average, and was up to about 1 eV too narrow in ionic ones.", "Coordinates of k are in the reciprocal axes of the conventional cell.", "The remaining notes are on the crystal's structure and ground state.", "The gap in r²SCAN is typically 20 to 30% too narrow, by our tests.", "With spin–orbit coupling a gap in r²SCAN is usually too narrow, so it needn't be nearer the real one than the gap without."], "caution": "Some of these results are doubtful; see the notes after them.", "structure": {"cell": {"a": 8.222, "b": 10.399, "c": 10.429, "alpha": 70.92, "beta": 78.59, "gamma": 78.57}, "sites": [["La", "1a", 0, 0, 0], ["La", "1a", 0.0014, 0.6818, 0.3094], ["La", "1a", 0.1707, 0.6763, 0.6381], ["La", "1a", 0.1753, 0.3406, 0.9488], ["La", "1a", 0.3389, 0.6752, 0.9698], ["La", "1a", 0.497, 0.7013, 0.3037], ["La", "1a", 0.5022, 0.0086, 0.9674], ["La", "1a", 0.6756, 0.6463, 0.6429], ["La", "1a", 0.6785, 0.3342, 0.9497], ["La", "1a", 0.8353, 0.6769, 0.9687], ["Bi", "1a", 0.0075, 0.3419, 0.6424], ["Bi", "1a", 0.1725, 0.0029, 0.3022], ["Bi", "1a", 0.3326, 0.3637, 0.2845], ["Bi", "1a", 0.3371, 0.9797, 0.6652], ["Bi", "1a", 0.4979, 0.3438, 0.6406], ["Bi", "1a", 0.6719, 0.0012, 0.3021], ["Bi", "1a", 0.8397, 0.3643, 0.2864], ["Bi", "1a", 0.8373, 0.9808, 0.6658], ["O", "1a", 0.0431, 0.7497, 0.075], ["O", "1a", 0.0712, 0.3894, 0.3207], ["O", "1a", 0.1142, 0.9199, 0.6191], ["O", "1a", 0.1307, 0.5862, 0.8797], ["O", "1a", 0.2032, 0.7845, 0.38], ["O", "1a", 0.2105, 0.0909, 0.081], ["O", "1a", 0.2249, 0.3947, 0.698], ["O", "1a", 0.2651, 0.9378, 0.8766], ["O", "1a", 0.3168, 0.5698, 0.2473], ["O", "1a", 0.3748, 0.3883, 0.0794], ["O", "1a", 0.41, 0.7677, 0.7074], ["O", "1a", 0.4487, 0.9499, 0.2537], ["O", "1a", 0.4641, 0.5655, 0.5521], ["O", "1a", 0.4678, 0.2662, 0.8583], ["O", "1a", 0.5419, 0.7694, 0.0549], ["O", "1a", 0.5602, 0.0284, 0.7241], ["O", "1a", 0.6341, 0.57, 0.893], ["O", "1a", 0.6997, 0.0894, 0.085], ["O", "1a", 0.7083, 0.7828, 0.3913], ["O", "1a", 0.7279, 0.3929, 0.6945], ["O", "1a", 0.7726, 0.5709, 0.2477], ["O", "1a", 0.8247, 0.9386, 0.8773], ["O", "1a", 0.8486, 0.7691, 0.7063], ["O", "1a", 0.8874, 0.385, 0.0819], ["O", "1a", 0.9471, 0.9462, 0.2503], ["O", "1a", 0.9696, 0.2532, 0.8624], ["O", "1a", 0.9745, 0.5599, 0.5581]], "relaxed_in": "r²SCAN", "starting_structure": "a calculated one from the Materials Project"}, "values": {"refractive_index_at_long_wavelengths": 2.12, "electronic_permittivity": 4.49, "refractive_index_at_589_nm": 2.2, "refractive_index_at_589_nm_by_polarisation": {"at 37° from c": 2.16, "at 54° from b": 2.22, "along a": 2.23}, "birefringence_at_long_wavelengths": 0.055, "birefringence_at_589_nm": 0.071, "abbe_number": null, "onset_of_direct_absorption_at_1_per_μm_eV": 3.26, "onset_above_band_gap_eV": 1.05, "onset_of_direct_absorption_at_10_per_μm_eV": 4.17, "direct_absorption_at_589_nm_per_μm": 0, "efficiency_of_an_ideal_solar_cell_0.5_μm_thick_by_direct_absorption_percent": 4.0}, "ground_state": {"method": "r²SCAN", "program": "dft", "energy_above_hull_meV_per_atom": 3, "magnetic_order": "none"}, "notes_on_the_results": {"notes": ["Every transition is moved up by 0.58 eV, which makes the least direct gap 2.22 eV, as in HSE06. That is also its band gap.", "The transition across r²SCAN's least direct gap, at the zone-boundary point k = (0, 0.5, 0.5), is weak: its Kane energy 2|p|²/m is 0.02 eV, as a mean over polarisations. The first transition at that point whose mean Kane energy is 1 eV or more lies 2.68 eV higher.", "Direct absorption that is under 1 per μm, but can still matter in a thick piece, begins at the least direct gap of 2.22 eV.", "Some polarisation reaches 1 per μm at 2.89 eV, but from 3.06 to 3.24 eV none does, and only at 3.39 eV do they all. The first polarisation lies at 29° from b and the last at 31° from a, 61° apart. In between, the strongest absorption falls back to 0.86 per μm, at 3.18 eV.", "Up to 9 eV, the mean ε₂, smoothed, has a peak of 6.5 at 7.2 eV.", "The mean index rises by 0.0654 from 656 to 486 nm, for an Abbe number of 18.4, which doesn't count, since the crystal absorbs at or near those wavelengths.", "Sunlight (AM1.5G) offers 10.3 mA/cm² above the band gap of 2.22 eV, of which a film 500 nm thick on a mirror, with no reflection at its front, absorbs 2.3. With only the radiative loss of a perfect absorber with that gap, a film's efficiency would be 4.0%.", "Spin–orbit coupling, which is left out, narrows the least direct gap by 0.12 eV, and may move the onsets by as much. The absorption at 589 nm could then be much stronger.", "A weaker band lies below the main absorption, and the onset at 1 per μm may be either's.", "The remaining notes are on the crystal's structure and ground state.", "The ground state's band edges weren't searched for again with spin–orbit coupling, so its gap with that may be too wide."]}, "run_times": {"this_property": ["HSE06 single point with band energies (45 atoms, 12 k-points, bands at 6 k-points): 1.8 min on 32 vCPUs (Intel Xeon).", "r²SCAN single point with independent-particle optics, 2 runs (45 atoms, 24 k-points): 81 s (1 k-point for the optics, 189 empty bands) and 38 min (281 empty bands) on 16 vCPUs (AMD EPYC).", "Together these used 11 vCPU-hours."]}}